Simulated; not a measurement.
{"formula": "AgZn2", "space_group": "Fd-3m", "property": "plasma frequency and Fermi velocity", "method": {"name": "r²SCAN", "program": "The DFT code and BoltzTraP2 26.3.1", "known_error": "In our tests on 28 metals, its plasma frequencies missed the measured ones by 13% in the median and were mostly too high, most of all in the magnets Fe and FeSn, at 1.7 and 2.6 times the measured."}, "notes": ["BoltzTraP2 interpolated the bands from 84 irreducible k-points. The sums over the Fermi surface are at 300 K, without spin–orbit coupling. The plasma frequency is Drude's, unscreened. All electrons are taken to have one mean free path λ, which isn't calculated. Correlations that make electrons heavier are left out."], "values": {"plasma_frequency_eV": 6.36, "rms_fermi_velocity_1e5_m_per_s": 11.5, "resistivity_times_mean_free_path_1e-16_ohm_m2": 14.6}, "structure": {"origin_choice": 2, "cell": {"a": 7.11}, "sites": [["Ag", "8a", 0.125, 0.125, 0.125], ["Zn", "16d", 0.5, 0.5, 0.5]], "relaxed_in": "r²SCAN", "starting_structure": "a calculated one from the Open Quantum Materials Database"}, "ground_state": {"method": "r²SCAN", "program": "dft", "energy_above_hull_meV_per_atom": 0, "magnetic_order": "none"}, "notes_on_the_results": {"notes": ["On their own k-mesh, these sums have 0.18 states per eV and atom at the Fermi level."]}, "run_times": {"this_property": ["r²SCAN single point with band energies, 3 runs (6 atoms, 8×8×8 k-mesh): from 8 s (bands at 35 k-points) to 21 s (bands at 320 k-points) on 4 vCPUs (AMD EPYC), summing to 38 s.", "BoltzTraP2, band interpolation and Boltzmann transport, 2 runs (6 atoms, 4 bands): 8 s (35 irreducible k-points) and 10 s (84 irreducible k-points) on 4 vCPUs (Intel Xeon).", "Together these used 3.7 vCPU-minutes."]}}